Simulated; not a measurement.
{"material": "amorphous SiO₂/largely crystalline HfO₂ with an oxide layer of 50% Ba and 50% Ta", "family": "dipole layers between amorphous silica and largely crystalline hafnia", "design": {"dopant": "Ta", "codopant": "Ba", "share": 50}, "added_cations_1e14_per_cm2": {"Ba": 3.63, "Ta": 3.63}, "method": "Learned potentials made this structure. NEP89 quenched the two films, and PET-MAD relaxed them, and then, with every mass set to 25 u, melted the middle of the stack at 5000 K, held it at 3200 K for 4.5 ps, cooled it to 1400 K in 9 ps and then to 100 K, and relaxed it. r²SCAN at 500 eV (PAW, Γ point, dipole correction) then relaxed it for up to 12 steps, towards 0.12 eV/Å. Atoms tagged 0 stayed where the potentials put them, and those tagged 2 moved as one body. The undoped stacks' and crystalline oxides' values were calculated beforehand in the DFT code, with the same PAW files. A threshold shift is the vacuum step of a blank, which is the same stack with a layer of HfO₂, less this stack's.", "check_against_measurements": "This method missed its check: for six elements, differences between mean shifts were 0.32 V off, where 0.25 was allowed and predicting no change gives 0.44. That supports a large change's direction, and not its size. The other quantities are unchecked. No measured shift was compared for Ba.", "limits": "There is no silicon channel, gate metal or fixed charge, and the layer was put at the interface by hand. The potentials have no explicit long-range electrostatics. PET-MAD's energies favour large dipoles more than r²SCAN's do, so it probably exaggerates differences between layers. The slab's free faces can set its gap. The melt's height is fixed by an assumed volume for each oxide, which the added thickness mostly repeats.", "note": "This is one small glass. Its step scatters from glass to glass by 0.6 to 1.2 V, depending on the layer, so only the mean of many is a prediction. A state's shares are as the DFT code divides it among the atoms, and another division would give other shares.", "zero_of_the_shifts": "The blank only adds HfO₂ to HfO₂, which should shift nothing, yet its vacuum step lies 0.26 ± 0.05 V from that of the stack with no layer, for an unknown cause. So the zero of these shifts is unsure by about that much, and those from the blank were mostly more negative than the measured ones.", "threshold_shift_of_all_cells_V": {"mean": -0.731, "standard_error": 0.082, "cells": 128, "mean_from_the_stack_with_no_layer": -0.466}, "r2SCAN": {"vacuum_step_hafnia_less_silica_eV": -0.359, "slab_gap_eV": 4.264, "highest_filled_state_shares": {"O": 0.94, "Si": 0.05, "Hf": 0.0, "Ba": 0.01, "Ta": 0.0}, "lowest_empty_state_shares": {"O": 0.38, "Si": 0.02, "Hf": 0.38, "Ba": 0.0, "Ta": 0.21}, "threshold_shift_V": -1.19, "largest_force_left_eV_per_angstrom": 0.995, "dopants": {"Ba": {"effective_coordination_number": 6.21, "oxygen_bond_angstrom": 2.767, "share_of_its_oxygens_on_Si": 0.7, "share_of_its_oxygens_on_Hf": 0.26}, "Ta": {"effective_coordination_number": 4.61, "oxygen_bond_angstrom": 1.916, "share_of_its_oxygens_on_Si": 0.33, "share_of_its_oxygens_on_Hf": 0.44}}, "Si_O_Si_bridges": 41, "oxygens_on_one_Si": 15, "O_O_bonds": 0}, "structure_from_the_learned_potentials": {"cell_angstrom": [10.5, 10.5, 30.0], "elements": "O O Si O O O O O O O Si O O O Si Si O O Si Si O O Si Si O O Si O Si Si O Si Si Si Si Si O Si Si O Si O Si O O O O O Si O O O O O O Si O O O O O O O Si O O Si O O O O O Hf O O Hf O O O O O Hf Hf Hf O Hf O O O O Hf O O O Hf O O Hf Hf O O O O O O O Hf O O O Hf Hf Hf O O O O O O O O Hf O O O Hf Hf Hf O Hf O Hf O O Hf O O O O Hf Hf Hf O O O Ba Ba O Ba O Ta O O O O O O O Ta O Ba Ta O O Ta O", "tags": "0101110100101101000010010111110001110000000001010000111101111101111110002112122122111122222122111122112112122111211221212211211212222112112212211111111111111111111111", "positions_angstrom": [[8.918, 8.432, 8.471], [3.409, 1.516, 11.833], [9.775, 1.052, 7.237], [7.911, 10.269, 9.952], [9.117, 8.811, 11.499], [5.647, 0.448, 11.134], [4.837, 8.443, 8.069], [9.943, 6.513, 10.55], [6.283, 1.078, 8.684], [0.777, 1.049, 6.65], [9.386, 9.08, 16.306], [5.702, 6.305, 5.64], [0.673, 0.236, 11.13], [4.611, 6.401, 10.014], [7.134, 6.383, 6.512], [3.641, 2.961, 12.639], [3.78, 4.45, 5.385], [2.109, 9.531, 5.525], [1.842, 8.138, 6.366], [5.511, 2.351, 8.039], [7.18, 7.787, 10.563], [2.535, 3.349, 7.339], [4.111, 5.93, 6.036], [8.697, 3.344, 10.488], [6.579, 3.515, 7.816], [0.172, 5.34, 12.784], [0.417, 1.398, 10.098], [2.632, 5.996, 11.792], [7.765, 7.972, 12.117], [8.375, 8.741, 9.957], [4.159, 5.885, 7.66], [8.142, 3.76, 7.538], [2.794, 3.078, 8.908], [9.436, 5.775, 11.833], [1.759, 5.237, 13.003], [9.236, 4.31, 17.643], [8.94, 2.442, 6.938], [2.239, 0.499, 6.223], [9.228, 8.556, 6.88], [8.087, 7.658, 6.111], [5.133, 6.892, 8.503], [8.111, 5.044, 6.513], [3.501, 2.99, 6.074], [4.367, 2.756, 9.108], [4.866, 2.257, 6.564], [10.105, 2.623, 10.825], [2.849, 6.98, 5.717], [4.41, 4.082, 11.628], [3.508, 9.333, 8.398], [3.264, 0.193, 7.504], [6.653, 6.576, 8.055], [2.259, 8.384, 7.935], [3.984, 9.415, 12.411], [8.373, 6.641, 12.795], [2.152, 3.646, 12.924], [4.086, 0.123, 11.328], [0.204, 7.961, 6.423], [2.653, 4.494, 9.708], [7.49, 2.273, 10.706], [10.28, 10.443, 16.406], [2.347, 9.314, 16.406], [5.428, 6.765, 13.132], [8.663, 4.085, 9.049], [6.837, 0.899, 10.172], [3.481, 9.864, 9.947], [6.519, 2.745, 19.617], [3.662, 5.247, 10.74], [1.79, 1.982, 9.46], [0.146, 7.878, 19.299], [9.102, 10.183, 6.628], [2.8, 1.732, 5.292], [9.939, 0.973, 8.857], [10.371, 8.044, 24.281], [3.624, 10.208, 18.864], [9.368, 3.224, 18.926], [6.87, 2.796, 24.284], [1.568, 5.365, 21.085], [1.624, 4.09, 24.656], [3.371, 1.321, 22.894], [5.175, 0.158, 21.022], [10.369, 9.296, 22.698], [3.371, 2.795, 24.282], [5.447, 1.134, 19.101], [10.203, 9.468, 20.542], [10.375, 7.93, 15.757], [8.725, 6.998, 18.845], [8.621, 1.65, 24.708], [3.371, 6.572, 22.896], [6.872, 6.571, 22.896], [8.619, 9.339, 24.656], [8.621, 5.459, 23.183], [8.572, 0.009, 21.116], [10.372, 6.574, 22.892], [1.62, 1.648, 24.706], [2.032, 1.141, 19.4], [8.013, 1.265, 17.186], [4.418, 4.902, 18.598], [0.097, 4.092, 20.47], [3.371, 8.045, 24.283], [5.12, 1.649, 24.707], [1.705, 10.159, 20.962], [2.898, 7.466, 19.726], [10.37, 1.322, 22.895], [4.408, 2.888, 14.008], [6.574, 10.031, 18.891], [5.121, 6.899, 24.708], [4.26, 9.33, 16.826], [6.87, 9.294, 22.699], [10.37, 4.046, 22.701], [8.565, 8.425, 17.544], [6.865, 9.233, 20.639], [10.029, 1.567, 17.538], [6.872, 8.044, 24.283], [10.098, 5.516, 18.477], [8.754, 5.013, 21.015], [5.116, 4.09, 24.656], [8.617, 4.091, 24.658], [5.139, 7.632, 17.509], [6.871, 1.322, 22.896], [5.226, 0.822, 17.013], [8.623, 6.898, 24.708], [5.121, 0.209, 23.183], [8.503, 8.043, 20.507], [0.005, 0.455, 19.202], [3.37, 4.045, 22.698], [3.27, 4.14, 20.352], [6.839, 4.401, 20.557], [1.619, 0.209, 23.18], [5.019, 4.993, 21.108], [5.12, 5.459, 23.183], [5.12, 9.339, 24.656], [8.619, 0.21, 23.183], [6.87, 4.044, 22.7], [1.868, 4.487, 18.891], [3.674, 8.996, 20.608], [1.619, 9.34, 24.654], [1.558, 1.872, 17.647], [6.915, 6.051, 19.318], [3.371, 9.294, 22.698], [10.371, 2.795, 24.284], [1.572, 6.501, 18.72], [1.62, 5.46, 23.183], [1.619, 6.899, 24.708], [6.914, 8.959, 13.03], [8.476, 4.445, 11.641], [2.872, 3.954, 16.269], [1.298, 8.22, 11.051], [2.071, 5.952, 14.396], [6.564, 4.333, 13.893], [5.333, 8.012, 20.786], [1.787, 7.839, 15.252], [2.062, 6.601, 16.876], [3.826, 7.962, 15.032], [9.935, 3.434, 16.499], [1.317, 8.672, 13.65], [7.208, 1.718, 14.516], [1.404, 2.616, 20.686], [5.589, 9.618, 15.246], [5.696, 5.852, 17.676], [5.386, 5.104, 16.049], [9.989, 0.187, 13.426], [6.93, 0.564, 15.844], [8.227, 9.67, 15.3], [7.915, 5.179, 17.272], [5.08, 8.43, 13.664], [3.75, 2.311, 19.646]]}, "structure_after_r2SCAN": {"cell_angstrom": [10.5, 10.5, 30.0], "elements": "O O Si O O O O O O O Si O O O Si Si O O Si Si O O Si Si O O Si O Si Si O Si Si Si Si Si O Si Si O Si O Si O O O O O Si O O O O O O Si O O O O O O O Si O O Si O O O O O Hf O O Hf O O O O O Hf Hf Hf O Hf O O O O Hf O O O Hf O O Hf Hf O O O O O O O Hf O O O Hf Hf Hf O O O O O O O O Hf O O O Hf Hf Hf O Hf O Hf O O Hf O O O O Hf Hf Hf O O O Ba Ba O Ba O Ta O O O O O O O Ta O Ba Ta O O Ta O", "tags": "0101110100101101000010010111110001110000000001010000111101111101111110002112122122111122222122111122112112122111211221212211211212222112112212211111111111111111111111", "positions_angstrom": [[8.918, 8.432, 8.471], [3.455, 1.522, 11.809], [9.775, 1.052, 7.237], [7.936, 10.24, 9.996], [9.14, 8.561, 11.372], [5.687, 0.486, 11.12], [4.837, 8.443, 8.069], [10.145, 6.255, 10.526], [6.283, 1.078, 8.684], [0.777, 1.049, 6.65], [9.635, 8.995, 16.326], [5.702, 6.305, 5.64], [0.691, 0.153, 11.058], [4.595, 6.396, 10.001], [7.134, 6.383, 6.512], [3.758, 2.948, 12.608], [3.78, 4.45, 5.385], [2.109, 9.531, 5.525], [1.842, 8.138, 6.366], [5.511, 2.351, 8.039], [7.09, 7.751, 10.498], [2.535, 3.349, 7.339], [4.111, 5.93, 6.036], [8.766, 3.327, 10.475], [6.579, 3.515, 7.816], [0.247, 5.223, 12.868], [0.448, 1.363, 10.082], [2.682, 5.956, 11.816], [7.572, 7.757, 12.13], [8.331, 8.682, 9.967], [4.159, 5.885, 7.66], [8.142, 3.76, 7.538], [2.794, 3.078, 8.908], [9.562, 5.688, 11.856], [1.839, 5.164, 13.021], [9.718, 4.277, 17.651], [8.94, 2.442, 6.938], [2.239, 0.499, 6.223], [9.228, 8.556, 6.88], [8.087, 7.658, 6.111], [5.133, 6.892, 8.503], [8.111, 5.044, 6.513], [3.501, 2.99, 6.074], [4.367, 2.756, 9.108], [4.866, 2.257, 6.564], [10.174, 2.61, 10.8], [2.849, 6.98, 5.717], [4.481, 4.074, 11.575], [3.508, 9.333, 8.398], [3.264, 0.193, 7.504], [6.653, 6.576, 8.055], [2.259, 8.384, 7.935], [4.108, 9.47, 12.43], [8.529, 6.583, 12.776], [2.275, 3.595, 12.924], [4.136, 0.14, 11.306], [0.204, 7.961, 6.423], [2.647, 4.484, 9.712], [7.559, 2.256, 10.678], [10.515, 10.359, 16.402], [2.7, 9.318, 16.129], [5.988, 7.037, 12.748], [8.663, 4.085, 9.049], [6.884, 0.893, 10.155], [3.518, 9.86, 9.949], [6.926, 2.846, 19.49], [3.678, 5.227, 10.73], [1.82, 1.945, 9.437], [0.564, 7.824, 19.318], [9.102, 10.183, 6.628], [2.8, 1.732, 5.292], [9.939, 0.973, 8.857], [10.818, 8.148, 24.161], [3.996, 10.281, 18.741], [9.877, 3.156, 18.9], [7.318, 2.9, 24.164], [2.033, 5.442, 20.96], [2.071, 4.193, 24.535], [3.818, 1.424, 22.774], [5.608, 0.268, 20.886], [10.817, 9.399, 22.578], [3.818, 2.898, 24.162], [5.871, 1.235, 19.006], [10.626, 9.485, 20.45], [10.62, 7.916, 15.637], [9.144, 6.865, 18.932], [9.068, 1.754, 24.588], [3.818, 6.675, 22.776], [7.319, 6.674, 22.775], [9.067, 9.443, 24.536], [9.069, 5.562, 23.063], [9.009, 0.084, 20.989], [10.819, 6.677, 22.772], [2.067, 1.752, 24.586], [2.433, 1.194, 19.314], [8.363, 1.411, 17.055], [4.665, 5.115, 18.529], [0.579, 4.098, 20.369], [3.818, 8.148, 24.163], [5.568, 1.752, 24.587], [2.143, 10.226, 20.854], [3.32, 7.614, 19.583], [10.818, 1.426, 22.775], [4.594, 2.884, 13.935], [6.978, 10.112, 18.74], [5.569, 7.002, 24.588], [4.507, 9.461, 16.806], [7.317, 9.398, 22.579], [10.817, 4.149, 22.581], [8.941, 8.27, 17.583], [7.308, 9.308, 20.502], [10.427, 1.531, 17.438], [7.32, 8.147, 24.162], [10.591, 5.477, 18.452], [9.192, 5.167, 20.815], [5.564, 4.193, 24.536], [9.065, 4.194, 24.538], [5.418, 7.773, 17.379], [7.318, 1.425, 22.776], [5.531, 0.952, 16.935], [9.071, 7.002, 24.588], [5.568, 0.312, 23.063], [8.907, 8.108, 20.461], [0.425, 0.464, 19.107], [3.818, 4.148, 22.578], [3.707, 4.162, 20.29], [7.266, 4.475, 20.444], [2.067, 0.313, 23.06], [5.459, 5.028, 20.997], [5.568, 5.563, 23.063], [5.568, 9.442, 24.536], [9.067, 0.314, 23.063], [7.318, 4.147, 22.58], [2.261, 4.437, 18.84], [4.106, 9.086, 20.514], [2.066, 9.443, 24.534], [1.956, 1.824, 17.514], [7.191, 6.19, 19.283], [3.818, 9.397, 22.578], [10.818, 2.898, 24.164], [2.013, 6.51, 18.704], [2.067, 5.563, 23.063], [2.067, 7.002, 24.588], [7.202, 9.121, 12.994], [8.552, 4.38, 11.67], [3.156, 3.965, 16.262], [1.306, 8.114, 10.896], [2.222, 5.832, 14.42], [6.74, 4.3, 13.833], [5.758, 8.119, 20.74], [2.025, 7.762, 15.125], [2.376, 6.646, 16.833], [4.118, 7.751, 14.749], [10.399, 3.448, 16.466], [1.528, 8.434, 13.481], [7.502, 1.623, 14.398], [1.89, 2.648, 20.663], [5.731, 9.735, 15.162], [6.005, 6.022, 17.664], [5.849, 5.211, 16.055], [9.733, -0.142, 13.199], [7.214, 0.611, 15.842], [8.357, 9.578, 15.457], [8.369, 5.127, 17.486], [5.304, 8.584, 13.61], [4.163, 2.379, 19.47]]}, "run_times": ["melt and quench of 2 cells with the learned potential PET-MAD, 64 runs (166 atoms): 1,967 to 9,373 s each on 4 vCPUs (AMD EPYC, Intel Xeon).", "r²SCAN relaxation, 128 runs (166 atoms): 128 to 1,095 s each on 16 vCPUs (AMD EPYC, Intel Xeon).", "HSE06 single point, 4 runs (166 atoms): 546 to 1,048 s each on 16 vCPUs (AMD EPYC, Intel Xeon)."]}